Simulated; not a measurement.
{"formula": "Ni2FeGa", "space_group": "Fm-3m", "property": "surface energy and work function", "of": {"face": "(1 0 0)", "termination": "half a plane of FeGa, with 2 Ni at 1.43 Å beneath it as cut"}, "method": {"name": "r²SCAN on a slab", "program": "dft", "known_error": "In our r²SCAN tests on four faces of Fe and Ni, work functions were 0.25 to 1.0 eV too low, and Fe's mean surface energy matched measurement; other magnets' are untested."}, "notes": ["The slab was started in the crystal's magnetic order, and no other was tried at the face.", "The surface stress is rough: in our test on one face of a metal, it went from 0.8 to 1.9 N/m with the mesh and the thickness.", "The moments are sizes, for each element's outermost atoms, however deep those lie. Each is within a sphere whose radius is about 0.4 of its atom's shortest bond, so a change in that bond at the face changes the value by that alone.", "The cut leaves half of one plane on each side, and a face that ends in a whole plane can have very different values.", "The cut breaks 24.6 Fe–Ga (2.85 Å), 24.6 Ni–Fe (2.47 Å), 24.6 Ni–Ga (2.47 Å) and 12.3 Ni–Ni (2.85 Å) bonds per nm², for the two new faces together.", "The slab is bare and stoichiometric. A learned potential (PET-OMat) chose its cut and starting positions, from which r²SCAN relaxed it. A reconstruction may have been missed, and no other thickness was tried.", "The remaining notes are on the crystal's structure and ground state.", "r²SCAN puts the magnetic metals Cr, Fe and Co too low in energy beside many of their compounds, so one that has been made can seem unstable, most of all where that element is among its competing phases.", "r²SCAN can give a metal moments that are too large, or that the real one lacks, and can choose the wrong order."], "structure": {"cell": {"a": 5.708}, "sites": [["Ni", "8c", 0.25, 0.25, 0.25], ["Fe", "4a", 0, 0, 0], ["Ga", "4b", 0.5, 0.5, 0.5]], "relaxed_in": "r²SCAN", "starting_structure": "a calculated one from the Open Quantum Materials Database", "slab": {"atoms": 32, "thickness_A": 11.4, "surface_cell": {"a": 5.71, "b": 5.71, "gamma": 90.0}}}, "values": {"surface_energy_J_per_m2": 2.28, "work_function_eV": 4.07, "tensile_surface_stress_averaged_over_directions_N_per_m": 2.2, "outer_atoms_move_out_from_slab_middle_A": {"Fe": -0.08, "Ga": -0.12}, "moment_within_spheres_of_topmost_atoms_μB": {"Fe": 3.22, "Ni": 0.6}, "their_moment_within_spheres_in_the_crystal_μB": {"Fe": 3.09, "Ni": 0.39}}, "ground_state": {"method": "r²SCAN", "program": "dft", "energy_above_hull_meV_per_atom": 29, "magnetic_order": "ferromagnetic"}, "notes_on_the_results": {"notes": ["Another cut of this face gives 2.25 J/m², as the mean of its two sides."]}, "run_times": {"this_property": ["The learned potential PET-OMat, first guess at the structure, which DFT may not use (4 atoms): 9 s on 4 vCPUs (AMD EPYC).", "The learned potential PET-OMat, screening and relaxations of candidate slabs, 3 runs (at most 96 atoms): from 33 s (1 face) to 2.1 min (7 faces) on 16 vCPUs (AMD EPYC), summing to 3.2 min.", "r²SCAN relaxation in a fixed cell, 5 runs (spin-polarised, cell with vacuum): from 26 s (16 atoms, 81 k-points, 4 steps) to 1.7 min (32 atoms, 49 k-points, 5 steps) on 16 vCPUs (AMD EPYC), summing to 4.8 min.", "r²SCAN single point, 7 runs (spin-polarised): from 31 s (16 atoms, 196 k-points, cell with vacuum) to 2.3 min (32 atoms, 112 k-points, cell with vacuum) on 16 vCPUs (AMD EPYC), summing to 8.4 min.", "r²SCAN single point, 3 runs (4 atoms, spin-polarised): from 58 s (3,920 k-points) to 2.3 min (4,620 k-points) on 4 vCPUs (AMD EPYC), summing to 4.4 min.", "Together these used 4.7 vCPU-hours.", "These runs were for 5 cuts of its faces together."]}}